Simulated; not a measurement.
{"material": "amorphous SnO₂ on monolayer WS₂", "family": "amorphous insulators on monolayer channels", "design": {"channel": "WS2", "host": "Sn", "guest": null, "share": 0.3, "nitrogen": 0}, "what": "one periodic stack of amorphous SnO₂ and monolayer WS₂, with two interfaces", "formula": "Sn40W12H8O84S24", "method": "A stack is periodic, with one perfect trigonal prismatic sheet of 12 formula units between the two faces of a film of the insulator. The film was melted and quenched alone by the learned potential PET-MAD, with every mass set to 25 u, and four hydrogens on each face, which extra anions balance (two H₂O in an oxide). Restraints kept it within 21 Å, the anions apart, and each hydrogen on an anion near its face. That potential, with D3's dispersion, laid the sheet on the film and set the stack's height. Then r²SCAN+rVV10 relaxed its atoms for up to about eight steps at Γ, and r²SCAN at one other k-point lined up the sheet and the film's middle by the potentials at their atoms. The insulator's edges are medians over 6 cells of the glass alone, which PET-MAD quenched and r²SCAN relaxed. They are from PBE0 with 1/ε∞ of exact exchange, in one snapshot of PET-MAD's zero-point and 300 K vibrations. The sheet is cut from the 2H crystal, as r²SCAN+rVV10 relaxes that. Its edges are the free sheet's in HSE06, each moved as spin–orbit coupling moves r²SCAN's. The code is our DFT code, but for the crystal, the spin–orbit shifts and the glass's ε∞, which are VASP's.", "check_against_measurements": {"summary": "This method failed its check, against 20 barriers for holes by photoemission on MoS₂ and WS₂ of one or more layers. A change of insulator was 1.31 eV off (root mean square), where 0.5 was allowed and predicting no change gives 1.28. The values were 1.0 eV off, and the worst, one each of TiO₂ and ZnO, 2.5 eV. Three changes of channel on silica were 0.95 eV off, against 0.57. Six conduction edges by internal photoemission were from 0.4 eV too low to 1.4 eV too high. These figures are from before hydrogen was tethered to the anions in the melt. The channel's gap, which the barrier for electrons subtracts, is unchecked, as are the density, the permittivity and the bonds.", "properties": {}}, "caveats": ["The barriers rest on the dipoles of the film's faces, which the potential and the assumed amount of hydrogen set, and the standard errors leave that out. The potential feels no long-range field, and nothing keeps a film unpolarised. So a stack's barriers are for the film's middle, between faces whose own can differ by 2 eV. An insulator that is grown on a sheet may meet it quite differently, and its screening of the sheet's gap isn't included.", "A stack has a gap if r²SCAN gives it over 0.3 eV at its one k-point. The others are averaged in, and the mean is unsound if they are the majority.", "By our own rule, a cell is partly crystallised if its cations' strongest Bragg peak is over half a perfect crystal's. Glassy ones have 0.15 to 0.4 of it, and some lie between.", "The hybrid's gaps of these glasses can miss those of real films by about 2 eV either way. Silica's is 9.9 eV against a measured 8.9 (Afanas'ev and Stesmans, 2000).", "The quick quench leaves defects in some films, such as molecules of water, or silicon with under four anions."], "this_stack": {"electron_barrier_ev": -2.08, "hole_barrier_ev": 2.879, "r2scan_gap_at_one_k_point_ev": 0.508}, "mean_of_all_stacks": {"electron_barrier_ev": -2.174, "hole_barrier_ev": 2.972, "percent_with_a_gap": 56.25}, "partly_crystallised": false, "strongest_bragg_peak_of_the_cations": 0.309, "closest_pair_across_without_hydrogen": {"atoms": "S–O", "angstrom": 2.9}, "hydrogens_on_no_anion": 0, "oxygens_with_two_or_more_hydrogens": 1, "quench_ps": 15.0, "structure_from_learned_potential": {"lattice_angstrom": [[10.97, 0.0, 0.0], [-5.485, 9.5, 0.0], [0.0, 0.0, 25.937]], "sites_fractional": [["W", 0.1921, 0.6904, 0.0597], ["S", 0.8594, 0.3582, 0.0009], ["S", 0.8601, 0.3591, 0.1208], ["W", 0.3588, 0.0243, 0.0596], ["S", 0.025, 0.6904, 0.9996], ["S", 0.0264, 0.6931, 0.1196], ["W", 0.1926, 0.1918, 0.0597], ["S", 0.8578, 0.8581, 0.0002], ["S", 0.8607, 0.8588, 0.1207], ["W", 0.3592, 0.5241, 0.0602], ["S", 0.0255, 0.1916, 1.0], ["S", 0.0267, 0.1921, 0.1206], ["W", 0.5267, 0.8588, 0.0606], ["S", 0.193, 0.5237, 0.9997], ["S", 0.1932, 0.5253, 0.1202], ["W", 0.5254, 0.3575, 0.0603], ["S", 0.1926, 0.025, 0.9991], ["S", 0.1914, 0.0245, 0.1191], ["W", 0.6931, 0.6915, 0.0612], ["S", 0.36, 0.3587, 0.9999], ["S", 0.3587, 0.3574, 0.1204], ["W", 0.8596, 0.0254, 0.0607], ["S", 0.5282, 0.6928, 0.0017], ["S", 0.525, 0.6913, 0.1211], ["W", 0.6921, 0.1909, 0.0608], ["S", 0.3599, 0.8572, 0.9996], ["S", 0.3579, 0.857, 0.1196], ["W", 0.8591, 0.5251, 0.0607], ["S", 0.5266, 0.1919, 0.0], ["S", 0.5239, 0.1903, 0.1204], ["W", 0.0258, 0.8584, 0.0595], ["S", 0.6923, 0.5251, 0.0007], ["S", 0.6922, 0.5239, 0.121], ["W", 0.0268, 0.3582, 0.0605], ["S", 0.6936, 0.0253, 0.0007], ["S", 0.6924, 0.0248, 0.1211], ["O", 0.513, 0.8992, 0.679], ["O", 0.9148, 0.809, 0.6673], ["O", 0.8442, 0.3014, 0.8796], ["O", 0.6062, 0.6366, 0.4262], ["O", 0.2852, 0.9548, 0.2149], ["O", 0.7299, 0.802, 0.5132], ["O", 0.6665, 0.8516, 0.826], ["Sn", 0.0841, 0.2343, 0.8259], ["Sn", 0.2902, 0.5177, 0.7451], ["O", 0.4197, 0.6221, 0.8034], ["O", 0.5486, 0.5827, 0.6044], ["O", 0.2204, 0.7916, 0.3109], ["O", 0.7142, 0.8787, 0.6276], ["O", 0.4434, 0.5796, 0.5102], ["Sn", 0.3129, 0.4072, 0.468], ["O", 0.9716, 0.4919, 0.6967], ["Sn", 0.8995, 0.3352, 0.7523], ["Sn", 0.0766, 0.8448, 0.6226], ["O", 0.1289, 0.0546, 0.5937], ["O", 0.6015, 0.5411, 0.8003], ["O", 0.7343, 0.1585, 0.3567], ["Sn", 0.354, 0.1211, 0.5799], ["O", 0.0731, 0.3409, 0.5984], ["O", 0.75, 0.9163, 0.2839], ["Sn", 0.0499, 0.0106, 0.5174], ["O", 0.8654, 0.7378, 0.3766], ["O", 0.562, 0.2518, 0.6022], ["O", 0.8632, 0.7677, 0.7638], ["O", 0.2438, 0.0377, 0.5103], ["Sn", 0.0141, 0.2992, 0.5234], ["Sn", 0.9231, 0.5956, 0.5362], ["Sn", 0.57, 0.4247, 0.6356], ["O", 0.3001, 0.6221, 0.6068], ["Sn", 0.9608, 0.9676, 0.7224], ["Sn", 0.3276, 0.0004, 0.2891], ["Sn", 0.6314, 0.9362, 0.3358], ["O", 0.7487, 0.217, 0.7029], ["O", 0.1074, 0.6094, 0.2153], ["O", 0.6646, 0.3896, 0.3706], ["Sn", 0.7903, 0.8056, 0.4356], ["O", 0.3591, 0.0805, 0.8847], ["Sn", 0.7137, 0.9494, 0.5542], ["Sn", 0.5071, 0.7269, 0.6384], ["O", 0.7123, 0.5208, 0.6953], ["O", 0.1703, 0.0945, 0.69], ["O", 0.0989, 0.0765, 0.7847], ["Sn", 0.325, 0.8698, 0.7014], ["Sn", 0.9145, 0.6452, 0.7173], ["O", 0.2913, 0.9468, 0.6285], ["O", 0.8257, 0.4658, 0.777], ["O", 0.4009, 0.377, 0.4032], ["O", 0.9347, 0.1153, 0.879], ["O", 0.7946, 0.6094, 0.4818], ["O", 0.2855, 0.5319, 0.4096], ["O", 0.042, 0.6394, 0.6068], ["O", 0.8822, 0.382, 0.545], ["Sn", 0.7699, 0.1559, 0.4315], ["Sn", 0.6374, 0.2415, 0.313], ["O", 0.5048, 0.8233, 0.5682], ["O", 0.0354, 0.5943, 0.3724], ["O", 0.4696, 0.0684, 0.5318], ["O", 0.7213, 0.1117, 0.5979], ["O", 0.186, 0.4854, 0.5001], ["O", 0.7315, 0.9529, 0.4062], ["O", 0.9514, 0.6918, 0.2926], ["Sn", 0.333, 0.6746, 0.5317], ["O", 0.7937, 0.4218, 0.2849], ["Sn", 0.5451, 0.3203, 0.4328], ["O", 0.3587, 0.0215, 0.7508], ["Sn", 0.1453, 0.2249, 0.6376], ["O", 0.3001, 0.3509, 0.7785], ["Sn", 0.1162, 0.5193, 0.6436], ["O", 0.6906, 0.0656, 0.499], ["Sn", 0.7618, 0.5682, 0.3257], ["O", 0.4745, 0.3092, 0.7041], ["O", 0.0985, 0.421, 0.7849], ["O", 0.1777, 0.0092, 0.3298], ["O", 0.7309, 0.5192, 0.577], ["Sn", 0.3489, 0.9704, 0.4659], ["O", 0.986, 0.9509, 0.4471], ["O", 0.7545, 0.9188, 0.7285], ["Sn", 0.6756, 0.2212, 0.5445], ["O", 0.4636, 0.7508, 0.3465], ["O", 0.5289, 0.0214, 0.2981], ["O", 0.5732, 0.9794, 0.8875], ["Sn", 0.6214, 0.3934, 0.7611], ["O", 0.3625, 0.8401, 0.8169], ["Sn", 0.3011, 0.1753, 0.7499], ["O", 0.1929, 0.8354, 0.419], ["Sn", 0.1762, 0.6362, 0.4286], ["O", 0.1934, 0.3996, 0.6827], ["O", 0.9239, 0.0836, 0.5442], ["O", 0.3503, 0.2927, 0.6108], ["O", 0.6572, 0.1523, 0.8054], ["Sn", 0.6531, 0.7284, 0.7654], ["Sn", 0.6277, 0.5848, 0.5264], ["Sn", 0.4714, 0.778, 0.8596], ["O", 0.4897, 0.3746, 0.4992], ["O", 0.5938, 0.5841, 0.3115], ["O", 0.9645, 0.2805, 0.4491], ["Sn", 0.4694, 0.5822, 0.3689], ["O", 0.1037, 0.4324, 0.3028], ["O", 0.4575, 0.2111, 0.2863], ["O", 0.1651, 0.238, 0.5051], ["O", 0.4567, 0.6246, 0.9021], ["Sn", 0.0724, 0.8172, 0.3567], ["O", 0.464, 0.2422, 0.8035], ["O", 0.2287, 0.3364, 0.878], ["O", 0.8999, 0.1658, 0.7833], ["O", 0.9513, 0.114, 0.6735], ["Sn", 0.4249, 0.4636, 0.8542], ["Sn", 0.7569, 0.0678, 0.8444], ["Sn", 0.0651, 0.587, 0.2906], ["O", 0.6939, 0.2858, 0.4667], ["O", 0.5244, 0.3906, 0.8972], ["O", 0.4507, 0.1161, 0.4137], ["O", 0.262, 0.6605, 0.7035], ["Sn", 0.4569, 0.0506, 0.8258], ["O", 0.3692, 0.7939, 0.4683], ["O", 0.1077, 0.6586, 0.5001], ["O", 0.5013, 0.6309, 0.7077], ["Sn", 0.7351, 0.048, 0.6715], ["O", 0.1158, 0.7961, 0.7023], ["O", 0.9877, 0.8102, 0.5524], ["H", 0.155, 0.7101, 0.2095], ["H", 0.1259, 0.4042, 0.2706], ["H", 0.7069, 0.8165, 0.277], ["H", 0.3455, 0.0386, 0.1955], ["H", 0.4656, 0.2886, 0.8976], ["H", 0.8926, 0.3106, 0.9118], ["H", 0.7831, 0.3401, 0.8849], ["H", 0.3345, 0.0076, 0.91]]}, "structure_after_r2scan": {"lattice_angstrom": [[10.97, 0.0, 0.0], [-5.485, 9.5, 0.0], [0.0, 0.0, 25.937]], "sites_fractional": [["W", 0.2444, 0.7704, 0.0583], ["S", 0.9115, 0.4375, 0.9978], ["S", 0.9119, 0.4382, 0.1185], ["W", 0.4117, 0.1043, 0.0582], ["S", 0.0783, 0.7711, 0.9974], ["S", 0.0772, 0.7705, 0.1181], ["W", 0.2448, 0.2718, 0.058], ["S", 0.9116, 0.9382, 0.9975], ["S", 0.912, 0.9378, 0.1187], ["W", 0.4122, 0.605, 0.058], ["S", 0.0779, 0.2711, 0.9976], ["S", 0.0784, 0.2717, 0.1187], ["W", 0.5786, 0.938, 0.0586], ["S", 0.2456, 0.6048, 0.9975], ["S", 0.2457, 0.6044, 0.1184], ["W", 0.5779, 0.4374, 0.0581], ["S", 0.2452, 0.1053, 0.9976], ["S", 0.2447, 0.1049, 0.1182], ["W", 0.7453, 0.7715, 0.0582], ["S", 0.4114, 0.4383, 0.9981], ["S", 0.4117, 0.4382, 0.1187], ["W", 0.9119, 0.1046, 0.0583], ["S", 0.5792, 0.7727, 0.9982], ["S", 0.5787, 0.7712, 0.119], ["W", 0.7448, 0.2707, 0.0583], ["S", 0.4113, 0.9371, 0.9981], ["S", 0.4112, 0.9373, 0.1188], ["W", 0.9111, 0.6044, 0.0579], ["S", 0.5784, 0.2705, 0.998], ["S", 0.5783, 0.271, 0.1188], ["W", 0.0781, 0.9378, 0.0579], ["S", 0.7438, 0.6042, 0.9974], ["S", 0.7448, 0.6042, 0.1185], ["W", 0.0788, 0.4382, 0.0581], ["S", 0.7448, 0.1036, 0.998], ["S", 0.7454, 0.1047, 0.119], ["O", 0.4937, 0.8704, 0.6827], ["O", 0.9165, 0.7917, 0.667], ["O", 0.8392, 0.2759, 0.8822], ["O", 0.5833, 0.6129, 0.4275], ["O", 0.2273, 0.9253, 0.2233], ["O", 0.7108, 0.7773, 0.5129], ["O", 0.6528, 0.8246, 0.8224], ["Sn", 0.0752, 0.2056, 0.8248], ["Sn", 0.2699, 0.4816, 0.7465], ["O", 0.3724, 0.5777, 0.8103], ["O", 0.5305, 0.5614, 0.6066], ["O", 0.2196, 0.7852, 0.3231], ["O", 0.6958, 0.853, 0.6276], ["O", 0.4212, 0.5524, 0.5135], ["Sn", 0.2998, 0.3865, 0.4673], ["O", 0.9536, 0.4607, 0.6986], ["Sn", 0.8748, 0.3013, 0.756], ["Sn", 0.0762, 0.8307, 0.6216], ["O", 0.1111, 0.0373, 0.5918], ["O", 0.5839, 0.5245, 0.8011], ["O", 0.7067, 0.1345, 0.3567], ["Sn", 0.3401, 0.1045, 0.5776], ["O", 0.0586, 0.3205, 0.5965], ["O", 0.7456, 0.9277, 0.2814], ["Sn", 0.0335, 0.9885, 0.5164], ["O", 0.839, 0.708, 0.3773], ["O", 0.5486, 0.2331, 0.6012], ["O", 0.8583, 0.7451, 0.7627], ["O", 0.2313, 0.0272, 0.5072], ["Sn", 0.9954, 0.2758, 0.5217], ["Sn", 0.908, 0.5764, 0.5393], ["Sn", 0.5564, 0.4049, 0.6358], ["O", 0.2801, 0.6001, 0.609], ["Sn", 0.9555, 0.9492, 0.7214], ["Sn", 0.2961, 0.9838, 0.2944], ["Sn", 0.6103, 0.9185, 0.3323], ["O", 0.7335, 0.1893, 0.7028], ["O", 0.1187, 0.6161, 0.2206], ["O", 0.6532, 0.3664, 0.3725], ["Sn", 0.7659, 0.7852, 0.4342], ["O", 0.345, 0.0448, 0.8804], ["Sn", 0.6949, 0.9242, 0.5542], ["Sn", 0.4873, 0.7035, 0.6403], ["O", 0.7034, 0.51, 0.6958], ["O", 0.1611, 0.0755, 0.6884], ["O", 0.0907, 0.047, 0.7843], ["Sn", 0.3172, 0.8269, 0.7227], ["Sn", 0.9108, 0.6244, 0.7151], ["O", 0.2817, 0.9311, 0.6209], ["O", 0.8117, 0.4427, 0.7779], ["O", 0.3853, 0.3503, 0.4033], ["O", 0.9259, 0.0857, 0.8783], ["O", 0.7786, 0.5825, 0.4838], ["O", 0.2762, 0.5117, 0.4093], ["O", 0.0181, 0.6152, 0.6128], ["O", 0.8655, 0.3609, 0.5444], ["Sn", 0.7468, 0.1297, 0.4308], ["Sn", 0.6056, 0.2153, 0.3133], ["O", 0.4862, 0.7988, 0.5691], ["O", 0.0289, 0.5664, 0.3764], ["O", 0.454, 0.0471, 0.5302], ["O", 0.7047, 0.0877, 0.5979], ["O", 0.1668, 0.4641, 0.4963], ["O", 0.709, 0.9289, 0.4042], ["O", 0.9448, 0.6579, 0.2989], ["Sn", 0.3119, 0.6514, 0.5339], ["O", 0.7451, 0.3873, 0.2784], ["Sn", 0.527, 0.294, 0.433], ["O", 0.3608, 0.0136, 0.7496], ["Sn", 0.1309, 0.2034, 0.6356], ["O", 0.2797, 0.3177, 0.7777], ["Sn", 0.0967, 0.4913, 0.645], ["O", 0.6725, 0.04, 0.4988], ["Sn", 0.7457, 0.5384, 0.3245], ["O", 0.4649, 0.2969, 0.7042], ["O", 0.0764, 0.3868, 0.7864], ["O", 0.1416, 0.9796, 0.3369], ["O", 0.7158, 0.503, 0.5792], ["Sn", 0.3309, 0.9459, 0.4667], ["O", 0.9637, 0.9228, 0.4468], ["O", 0.7475, 0.8948, 0.7265], ["Sn", 0.6594, 0.197, 0.5445], ["O", 0.4534, 0.7274, 0.3423], ["O", 0.5023, 0.0013, 0.2954], ["O", 0.5551, 0.9547, 0.8808], ["Sn", 0.6117, 0.3829, 0.7616], ["O", 0.3771, 0.8303, 0.8014], ["Sn", 0.2926, 0.1536, 0.748], ["O", 0.1597, 0.8045, 0.428], ["Sn", 0.1616, 0.609, 0.4341], ["O", 0.1771, 0.3724, 0.6821], ["O", 0.9046, 0.0596, 0.5419], ["O", 0.3371, 0.2745, 0.6097], ["O", 0.6645, 0.1418, 0.8054], ["Sn", 0.6536, 0.7073, 0.7619], ["Sn", 0.6102, 0.5617, 0.5267], ["Sn", 0.4608, 0.7527, 0.8551], ["O", 0.4737, 0.3512, 0.4999], ["O", 0.5791, 0.5574, 0.3118], ["O", 0.9415, 0.2559, 0.4479], ["Sn", 0.4531, 0.557, 0.3673], ["O", 0.1348, 0.4381, 0.3035], ["O", 0.4205, 0.1906, 0.297], ["O", 0.1466, 0.218, 0.5029], ["O", 0.4594, 0.6158, 0.9037], ["Sn", 0.0481, 0.7891, 0.3642], ["O", 0.4595, 0.2281, 0.8034], ["O", 0.2163, 0.3061, 0.8787], ["O", 0.8887, 0.1303, 0.7816], ["O", 0.9379, 0.0899, 0.6716], ["Sn", 0.412, 0.4448, 0.8596], ["Sn", 0.7504, 0.0409, 0.8438], ["Sn", 0.0904, 0.5897, 0.2955], ["O", 0.6744, 0.2595, 0.4669], ["O", 0.5168, 0.3688, 0.8967], ["O", 0.4323, 0.0883, 0.4131], ["O", 0.2413, 0.6235, 0.7076], ["Sn", 0.4612, 0.0428, 0.823], ["O", 0.3552, 0.77, 0.4683], ["O", 0.1044, 0.6427, 0.5098], ["O", 0.4852, 0.6095, 0.7114], ["Sn", 0.7209, 0.0222, 0.671], ["O", 0.1162, 0.7783, 0.7087], ["O", 0.9775, 0.7913, 0.5525], ["H", 0.1364, 0.7107, 0.2132], ["H", 0.1389, 0.4026, 0.2699], ["H", 0.7162, 0.8345, 0.2685], ["H", 0.234, 0.0025, 0.203], ["H", 0.4561, 0.2669, 0.8969], ["H", 0.9005, 0.2947, 0.9116], ["H", 0.7897, 0.3273, 0.8877], ["H", 0.3471, 0.9894, 0.909]]}, "definitions": "The barrier for holes is the channel's valence edge less the insulator's, and that for electrons is the insulator's conduction edge less the channel's. By our own rule, the glass's valence edge passes over one filled level for every 20 anions, which in oxides usually puts it 0.2 to 0.7 eV under the highest, and with nitrogen can put it further. Its conduction edge passes over up to as many empty levels that are spread over fewer than ten atoms.", "run_times": ["r²SCAN and HSE06 on the channel in our DFT code, 2 runs (3 to 12 atoms): 22 to 28 s each on 16 vCPUs (AMD EPYC, Intel Xeon).", "melt, quench and vibrations of the glass with PET-MAD, 6 runs (111 atoms): 838 to 2,584 s each on 4 vCPUs (AMD EPYC, Intel Xeon).", "r²SCAN relaxation of the glass in our DFT code, 6 runs (111 atoms): 96 to 337 s each on 16 vCPUs (AMD EPYC).", "levels of the glass in our DFT code, once with HSE06 and twice with dielectric-dependent PBE0, 6 runs (111 atoms): 281 to 1,157 s each on 16 vCPUs (AMD EPYC, Intel Xeon).", "melt and quench of the film with PET-MAD, 16 runs (132 atoms): 1,699 to 2,839 s each on 4 vCPUs (AMD EPYC).", "relaxation of the sheet on the film with PET-MAD and D3, 16 runs (168 atoms): 513 to 795 s each on 4 vCPUs (AMD EPYC).", "r²SCAN+rVV10 relaxation of the stack in our DFT code, 16 runs (168 atoms): 69 to 155 s each on 16 vCPUs (AMD EPYC, Intel Xeon)."]}